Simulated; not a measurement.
{"formula": "BaSr3Au", "space_group": "Pm-3m", "property": "orbital make-up of the electronic states", "method": {"name": "r²SCAN, with Löwdin's projections of the states", "program": "our DFT code", "known_error": "In our tests on 61 crystals, our DFT code and VASP agreed within 0.05 eV on a centre and 1 point on a share nine times in ten, but another choice of orbitals often changes a share by 10 to 60% of itself, and typically moves a centre by 0.1 eV, or by 0.3 for an early metal's d and 0.7 for a metal's p."}, "notes": ["Our DFT code projects the states on free atoms' orbitals, made orthogonal by Löwdin's method, and our own script averages over energy, so counts and shares are approximate.", "A shell's centre is the mean energy of the middle 80% of its filled states, over all its element's atoms, and its marks are the means around their 10% and 90% points. Its count includes its share of the bonds, so a formally empty shell has one too.", "Energies are from the Fermi level, and states are counted down to −12 eV, or −17 for Ba 5p. A shell may have gaps between its marks, so its centre is a mean and needn't be a level. Weight in a distant band can pull a mark far out, and the centre too.", "Densities of states are of both spins, and are converged to about 5%, except beside narrow peaks and in dips. Those at the Fermi level are averaged over about 0.1 eV, so beside a steep edge they take in its tail.", "The rest of the states lies in shells that aren't named, such as most elements' outer s, or in no orbital, as between the atoms. Most metals' empty p shells aren't projected on, so their neighbours' counts and shares take in part of that weight.", "The empty d shells of Ba and Sr are projected on for the shares, and not for the counts.", "The d shells of Ba and Sr are wide enough to take in part of the neighbours' states, so their weight at the Fermi level can be too high.", "These states are calculated without spin–orbit coupling, which would split Au 5d and Ba 5p."], "values": {"filled_shells": {"Ba 5p": {"electrons_per_atom": 6.0, "centre_eV": -14.95, "lower_mark_eV": -15.0, "upper_mark_eV": -14.9}, "Au 5d": {"electrons_per_atom": 9.9, "centre_eV": -4.95, "lower_mark_eV": -5.1, "upper_mark_eV": -4.9}}, "states_at_the_fermi_level_per_eV_per_atom": 0.79, "mean_states_per_eV_per_atom_in_ranges_from_the_fermi_level": {"−1.5 to 0 eV": 0.67, "−0.3 to 0 eV": 0.71, "0 to 0.3 eV": 1.12, "0 to 1.5 eV": 1.46}, "shares_at_the_fermi_level_percent": {"Sr 4d": 45, "Ba 5d": 37, "Au 5d": 1, "the rest": 18}, "states_at_the_fermi_level_per_eV_per_atom_of_its_element": {"Ba 5d": 1.44, "Sr 4d": 0.59, "Au 5d": 0.027}}, "structure": {"cell": {"a": 6.254}, "sites": [["Ba", "1a", 0, 0, 0], ["Sr", "3c", 0, 0.5, 0.5], ["Au", "1b", 0.5, 0.5, 0.5]], "relaxed_in": "r²SCAN", "starting_structure": "a calculated one from the Alexandria database"}, "ground_state": {"method": "r²SCAN", "program": "our DFT code", "energy_above_hull_meV_per_atom": 8, "magnetic_order": "none"}, "notes_on_the_results": {"notes": ["Within 1.5 eV of the Fermi level the density of states, per eV and atom and averaged over about 0.1 eV, is highest (1.82) at +1.05 eV. Within 1.5 eV of the Fermi level it is lowest (0.42) at −1.40 eV."]}, "run_times": {"this_property": ["Our DFT code, r²SCAN single point with density of states, 2 runs (5 atoms, 6×6×6 k-mesh, 11×11×11 k-mesh for the density of states): 17 to 19 s each on 4 vCPUs (AMD EPYC).", "Of these, the runs added for the analysis of the shells (methods run: r²SCAN) used 76 vCPU-seconds.", "Of these, the runs added for the analysis of the Fermi level (methods run: r²SCAN) used 68 vCPU-seconds.", "A calculation may also rest on runs that weren't added for it."]}}